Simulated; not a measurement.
{"formula": "Ca3Ag3Zn8", "space_group": "Immm", "property": "plasma frequency and Fermi velocity", "method": {"name": "r²SCAN", "program": "The DFT code and BoltzTraP2 26.3.1", "known_error": "In our tests on 28 metals, its plasma frequencies missed the measured ones by 13% in the median and were mostly too high, most of all in the magnets Fe and FeSn, at 1.7 and 2.6 times the measured."}, "notes": ["BoltzTraP2 interpolated the bands from 6581 irreducible k-points. The sums over the Fermi surface are at 300 K, without spin–orbit coupling. The plasma frequency is Drude's, unscreened. All electrons are taken to have one mean free path λ, which isn't calculated. Correlations that make electrons heavier are left out."], "values": {"plasma_frequency_eV": 4.77, "rms_fermi_velocity_1e5_m_per_s": 6.28, "resistivity_times_mean_free_path_1e-16_ohm_m2": 14.8, "lowest_plasma_frequency_eV": 4.31, "highest_plasma_frequency_eV": 5.42, "resistivity_times_mean_free_path_along_best_axis_1e-16_ohm_m2": 11.6, "resistivity_times_mean_free_path_along_worst_axis_1e-16_ohm_m2": 18.5}, "structure": {"cell": {"a": 4.411, "b": 9.052, "c": 13.228}, "sites": [["Ca", "2a", 0, 0, 0], ["Ca", "4i", 0, 0, 0.3057], ["Ag", "2d", 0.5, 0, 0.5], ["Ag", "4h", 0, 0.213, 0.5], ["Zn", "8l", 0, 0.276, 0.1336], ["Zn", "8l", 0, 0.3584, 0.3261]], "relaxed_in": "r²SCAN", "starting_structure": "a calculated one from the Alexandria database"}, "ground_state": {"method": "r²SCAN", "program": "dft", "energy_above_hull_meV_per_atom": 12, "magnetic_order": "none"}, "notes_on_the_results": {"notes": ["The plasma frequency is 5.42 eV along a, 4.52 along c and 4.31 along b, with a root mean square of 4.77. On their own k-mesh, these sums have 0.42 states per eV and atom at the Fermi level.", "The resistivity times λ is 11.6 × 10⁻¹⁶ Ω m² along a, 16.1 along c and 18.5 along b, with a harmonic mean of 14.8."]}, "run_times": {"this_property": ["r²SCAN single point with band energies, 17 runs (14 atoms, 189 k-points): from 14 s (bands at 135 k-points) to 58 s (bands at 1,175 k-points) on 16 vCPUs, summing to 12 min.", "BoltzTraP2, band interpolation and Boltzmann transport, 5 runs (14 atoms): from 5 s (8 bands, 60 irreducible k-points) to 31 s (9 bands, 2,349 irreducible k-points) on 4 vCPUs (AMD EPYC), summing to 61 s.", "BoltzTraP2, band interpolation and Boltzmann transport (14 atoms, 9 bands, 6,581 irreducible k-points): 3.3 min on 32 vCPUs (AMD EPYC).", "Together these used 5.1 vCPU-hours."]}}